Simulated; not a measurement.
{"title": "N in place of Si, by its depth in Si(111)-2×2 with adatoms", "sort": "surface segregation", "process": "epitaxy on Si from the vapour, or its doping, pretreatment or contamination", "equation": "N (deep) + Si (shallow) → N (shallow) + Si (deep)", "surface": "Si(111)-2×2 with adatoms: one adatom over a second-layer atom (the T4 site) and one rest atom in each 2×2 unit, as a model of the clean face's larger reconstruction. It is clean.", "series": [{"series": "surface segregation, as the dopant changes (crystal: Si; face: (111)-2×2 with adatoms; cover: none)", "what_changes": "the dopant", "here": "N"}, {"series": "surface segregation, as the face changes (dopant: N; crystal: Si; cover: none)", "what_changes": "the face", "here": "(111)-2×2 with adatoms"}, {"series": "surface segregation, as the crystal changes (dopant: N; face: (111)-2×2 with adatoms; cover: none)", "what_changes": "the crystal", "here": "Si"}], "method": {"slab": "The slab has 10 atomic layers, and was built at the bulk's r²SCAN+rVV10 lattice constants. Its lowest two layers are held, as is the underside's ending of H. The top's reconstruction and cover were chosen, and weren't tested against others. The dopant was relaxed from the lattice's sites, and from those with four neighbours in the lattice also with one bond stretched. No other form, such as an interstitial, was searched for. For this record DFT relaxed all but the 36 held atoms of the slab's 135 (Si₁₂₂NH₁₂), in a periodic cell of 13.31 by 13.31 Å at 60° (1.54 nm²) that is 30 Å high.", "dft": "Plane-wave PAW DFT in our DFT code, with a cutoff of 510 eV (around which the plane waves fade out), a 2×2 mesh of k-points shifted from Γ by 0.5 and 0.5 of a step, Gaussian smearing of 0.02 eV and a dipole correction. Structures were converged on r²SCAN+rVV10's own forces, to 0.03 eV/Å unless a doubt says otherwise, by our optimiser, in which a learned potential only chooses the next point. Each energy is then a single point with a search for lower electronic states, magnetic ones included. The values in HSE06-D3(BJ), rev-vdW-DF2 and RPBE are such single points on r²SCAN+rVV10's structures, and not those methods' own minima or saddles. RPBE has no dispersion term, so can put a state that dispersion binds, as it does a large adsorbed molecule, far too high.", "search": "Each slab was relaxed by DFT from the built lattice, with no search for rebuilt forms, so a lower form may exist.", "warnings": "The optimiser's points go through the program's interface for dynamics, which can warn of a trajectory's energy whenever the search jumps to an unrelated structure. A real change of electronic state at a given structure shows against its single point, and is then listed as a doubt."}, "known_errors": ["This sort of step missed our check against measurements. Against 6 measured segregation enthalpies on Si(001) and Ge(001), r²SCAN+rVV10 was off by 0.29 eV on average (53% of their mean size), and too low in 4. On the same structures the error was 0.30 eV (53%) in HSE06-D3(BJ), 0.26 eV (47%) in rev-vdW-DF2, 0.28 eV (51%) in RPBE. Of 9 differences over 0.3 eV between those cases, r²SCAN+rVV10 had the right sign in 8, and was off by 0.39 eV (72%) on average. The references are all one laboratory's, from growth that may not have reached equilibrium, and no compound was checked.", "On our structures, mostly of non-metals, VASP's single points repeated 133 of r²SCAN+rVV10's barriers to 0.008 eV on average (1% of their mean size), and 159 reaction energies to 0.012 eV (1%). A finer k-mesh moved such values by under 0.01 eV on average (under 1%), and by 0.17 eV at most.", "Segregation energies can depend more on the k-mesh than that average, where the dopant gives a carrier. A dopant can also give its carrier to the surface's own states, and its energy then needn't have levelled off by the deep reference's layer.", "Energies are electronic ones, extrapolated to no smearing, with no zero-point, thermal or entropy terms and no spin–orbit coupling. They hold for this slab and coverage, and the slab's size wasn't varied for this case."], "doubts": ["Some of these results are doubtful; see the notes after them."], "values": [{"quantity": "segregation energy to an adatom's place", "definition": "The neutral slab's energy with the N atom there, less that with it in the sixth atomic layer, so it's negative where the shallower site is favoured. There is one N atom to 154 Å² of the face, so neither state is the dilute bulk's. Where a layer has several such sites, the lowest counts.", "eV": {"r²SCAN+rVV10": -0.52, "HSE06-D3(BJ)": -0.64, "rev-vdW-DF2": -0.36, "RPBE": -0.35}, "agreement": "The slab's 3 methods with dispersion agree on the sign, and span 0.28 eV, or 54% of r²SCAN+rVV10's value. RPBE, without dispersion, has the same sign as r²SCAN+rVV10."}, {"quantity": "segregation energy to the top atomic layer (a site that bears an adatom)", "definition": "As for the value before, at this site.", "eV": {"r²SCAN+rVV10": -1.19, "HSE06-D3(BJ)": -1.22, "rev-vdW-DF2": -1.02, "RPBE": -1.1}, "agreement": "The slab's 3 methods with dispersion agree on the sign, and span 0.20 eV, or 17% of r²SCAN+rVV10's value. RPBE, without dispersion, has the same sign as r²SCAN+rVV10."}, {"quantity": "segregation energy to the top atomic layer (a threefold site)", "definition": "As for the value before, at this site.", "eV": {"r²SCAN+rVV10": -2.12, "HSE06-D3(BJ)": -2.05, "rev-vdW-DF2": -1.99, "RPBE": -2.17}, "agreement": "The slab's 3 methods with dispersion agree on the sign, and span 0.13 eV, or 6% of r²SCAN+rVV10's value. RPBE, without dispersion, has the same sign as r²SCAN+rVV10."}, {"quantity": "segregation energy to the second atomic layer", "definition": "As for the value before, at this site.", "eV": {"r²SCAN+rVV10": -1.32, "HSE06-D3(BJ)": -1.46, "rev-vdW-DF2": -1.14, "RPBE": -1.13}, "agreement": "The slab's 3 methods with dispersion agree on the sign, and span 0.32 eV, or 24% of r²SCAN+rVV10's value. RPBE, without dispersion, has the same sign as r²SCAN+rVV10."}, {"quantity": "segregation energy to the third atomic layer", "definition": "As for the value before, at this site.", "eV": {"r²SCAN+rVV10": -0.93, "HSE06-D3(BJ)": -0.91, "rev-vdW-DF2": -0.98, "RPBE": -1.06}, "agreement": "The slab's 3 methods with dispersion agree on the sign, and span 0.07 eV, or 8% of r²SCAN+rVV10's value. RPBE, without dispersion, has the same sign as r²SCAN+rVV10."}], "notes": ["HSE06-D3(BJ)'s values are less sure, since the program warned of the state “N in the top atomic layer (a threefold site)” and the state “N in the third atomic layer” (dispersion reference change)."], "states": {"about": "All of these are r²SCAN+rVV10's, unless a key names another method. An atom's number is its place in the cell, and a bonded neighbour is any atom within about 1.3 times the sum of the covalent radii, which at a saddle can be a mere contact. Bader's charges are left out where their basins were doubtful, and on a slab with covalent bonds between like atoms, where their signs can mislead. Löwdin's are on another scale, and are too positive by the electrons that their orbitals miss, as their mean shows. Atoms' moments are Hirshfeld's. A slab's gap and edges are those of the whole thin slab at its k-points, surface states and underside included, so they aren't the material's own. Those points omit Γ, so they can overstate even the slab's gap, and serve only to compare states. The dipole is the whole cell's, and is positive where its positive end is on top.", "each": [{"state": "N in an adatom's place", "formula": "Si₁₂₂NH₁₂", "forms_relaxed_by_dft": 1, "bonded_neighbours_Å": {"N134": "Si4 1.73, Si2 1.78, Si16 1.84"}, "loewdin_charges_e": {"N134": -0.81, "mean of all atoms": 0.04}, "moments_muB": {"cell": 1.0, "Si3": 0.58}, "gap_eV": {"r²SCAN+rVV10": 0.62, "HSE06-D3(BJ)": 0.91}, "band_edges_from_the_vacuum_eV": {"r²SCAN+rVV10": {"highest_filled": -5.02, "lowest_empty": -4.4}, "HSE06-D3(BJ)": {"highest_filled": -5.13, "lowest_empty": -4.22}}, "dipole_e_Å": -0.24, "positions_Å": "Si2 9.20 0.06 20.52; Si4 12.07 1.65 20.64; Si16 9.62 2.35 19.92; N134 10.46 1.19 21.09"}, {"state": "N in the top atomic layer (a site that bears an adatom)", "formula": "Si₁₂₂NH₁₂", "forms_relaxed_by_dft": 2, "bonded_neighbours_Å": {"N6": "Si17 1.80, Si16 1.83, Si20 1.83"}, "loewdin_charges_e": {"N6": -0.89, "mean of all atoms": 0.04}, "moments_muB": {"cell": 1.0, "Si3": 0.58}, "gap_eV": {"r²SCAN+rVV10": 0.5, "HSE06-D3(BJ)": 0.79}, "band_edges_from_the_vacuum_eV": {"r²SCAN+rVV10": {"highest_filled": -4.88, "lowest_empty": -4.38}, "HSE06-D3(BJ)": {"highest_filled": -4.99, "lowest_empty": -4.21}}, "dipole_e_Å": -0.2, "positions_Å": "N6 8.75 4.10 20.21; Si16 9.65 2.52 20.07; Si17 6.96 3.97 20.01; Si20 9.84 5.56 20.05"}, {"state": "N in the top atomic layer (a threefold site)", "formula": "Si₁₂₂NH₁₂", "forms_relaxed_by_dft": 1, "bonded_neighbours_Å": {"N3": "Si17 1.82, Si14 1.83, Si15 1.83"}, "loewdin_charges_e": {"N3": -0.87, "mean of all atoms": 0.04}, "moments_muB": {"cell": 1.0, "Si133": 0.35, "Si9": 0.11}, "gap_eV": {"r²SCAN+rVV10": 0.22, "HSE06-D3(BJ)": 0.48}, "band_edges_from_the_vacuum_eV": {"r²SCAN+rVV10": {"highest_filled": -4.58, "lowest_empty": -4.35}, "HSE06-D3(BJ)": {"highest_filled": -4.66, "lowest_empty": -4.18}}, "dipole_e_Å": -0.2, "positions_Å": "N3 5.54 1.92 20.36; Si14 6.44 0.34 20.11; Si15 3.73 1.90 20.11; Si17 6.45 3.48 20.10"}, {"state": "N in the second atomic layer", "formula": "Si₁₂₂NH₁₂", "forms_relaxed_by_dft": 4, "bonded_neighbours_Å": {"N16": "Si28 1.81, Si6 1.95, Si4 1.95, Si134 1.98"}, "loewdin_charges_e": {"N16": -0.8, "mean of all atoms": 0.04}, "moments_muB": {"cell": 1.0, "Si2": 0.59}, "gap_eV": {"r²SCAN+rVV10": 0.77, "HSE06-D3(BJ)": 1.1}, "band_edges_from_the_vacuum_eV": {"r²SCAN+rVV10": {"highest_filled": -5.11, "lowest_empty": -4.34}, "HSE06-D3(BJ)": {"highest_filled": -5.24, "lowest_empty": -4.14}}, "dipole_e_Å": -0.22, "positions_Å": "Si4 11.94 2.02 20.41; Si6 9.09 3.66 20.41; N16 10.25 2.39 19.51; Si28 10.03 2.00 17.76; Si134 9.84 1.68 21.31"}, {"state": "N in the third atomic layer", "formula": "Si₁₂₂NH₁₂", "forms_relaxed_by_dft": 4, "bonded_neighbours_Å": {"N28": "Si16 1.89, Si38 2.00, Si40 2.00, Si42 2.00"}, "loewdin_charges_e": {"N28": -0.77, "mean of all atoms": 0.04}, "moments_muB": {"cell": 1.0, "Si134": 0.44}, "gap_eV": {"r²SCAN+rVV10": 0.34, "HSE06-D3(BJ)": 0.65}, "band_edges_from_the_vacuum_eV": {"r²SCAN+rVV10": {"highest_filled": -5.11, "lowest_empty": -4.77}, "HSE06-D3(BJ)": {"highest_filled": -5.23, "lowest_empty": -4.57}}, "dipole_e_Å": -0.37, "positions_Å": "Si16 9.98 1.92 19.24; N28 9.99 1.92 17.36; Si38 10.96 0.23 16.93; Si40 8.04 1.92 16.93; Si42 10.96 3.61 16.93"}, {"state": "N in the sixth atomic layer", "formula": "Si₁₂₂NH₁₂", "forms_relaxed_by_dft": 4, "bonded_neighbours_Å": {"N63": "Si53 1.84, Si52 1.84, Si75 1.84"}, "loewdin_charges_e": {"N63": -0.86, "mean of all atoms": 0.04}, "moments_muB": {"cell": 1.0, "Si49": 0.41}, "gap_eV": {"r²SCAN+rVV10": 0.6, "HSE06-D3(BJ)": 0.87}, "band_edges_from_the_vacuum_eV": {"r²SCAN+rVV10": {"highest_filled": -5.03, "lowest_empty": -4.43}, "HSE06-D3(BJ)": {"highest_filled": -5.08, "lowest_empty": -4.21}}, "dipole_e_Å": -0.25, "positions_Å": "Si52 7.40 2.00 14.29; Si53 4.69 3.56 14.29; N63 5.78 2.32 13.48; Si75 5.60 2.02 11.67"}]}, "notes_on_the_results": {"doubts": ["The slab is bonded otherwise in the state “N in an adatom's place” than in “N in the sixth atomic layer” (Si49–Si63 formed, and Si6–N134 parted), so the energy between them includes that rebuilding.", "The slab is bonded otherwise in the state “N in the top atomic layer (a site that bears an adatom)” than in “N in the sixth atomic layer” (Si49–Si63 formed, and N6–Si134 parted), so the energy between them includes that rebuilding.", "The slab is bonded otherwise in the state “N in the top atomic layer (a threefold site)” than in “N in the sixth atomic layer” (Si49–Si63 formed), so the energy between them includes that rebuilding.", "The slab is bonded otherwise in the state “N in the second atomic layer” than in “N in the sixth atomic layer” (Si49–Si63 formed, and Si2–N16 parted), so the energy between them includes that rebuilding.", "The slab is bonded otherwise in the state “N in the third atomic layer” than in “N in the sixth atomic layer” (Si49–Si63 formed), so the energy between them includes that rebuilding."]}, "run_times": ["r²SCAN+rVV10 relaxation in our DFT code, with the learned potential PET-MAD choosing the steps, 16 runs (135 atoms): 441 to 2,168 s each on 16 vCPUs (AMD EPYC, Intel Xeon).", "r²SCAN+rVV10 single point in our DFT code, with a search for lower electronic states, 16 runs (135 atoms): 194 to 794 s each on 16 vCPUs (AMD EPYC, AMD EPYC 9755, Intel Xeon, Intel Xeon 6975P-C).", "rev-vdW-DF2 single point in our DFT code, with a search for lower electronic states, 6 runs (135 atoms): 132 to 420 s each on 16 vCPUs (AMD EPYC, Intel Xeon).", "RPBE single point in our DFT code, with a search for lower electronic states, 6 runs (135 atoms): 107 to 498 s each on 16 vCPUs (AMD EPYC, AMD EPYC 9755, Intel Xeon).", "HSE06-D3(BJ) single point in our DFT code, with a search for lower electronic states, 6 runs (135 atoms): 21 to 27 s each on one H100."]}